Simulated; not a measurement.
{"formula": "V2Ru5Ir", "space_group": "Amm2", "property": "Mössbauer parameters", "of": {"nucleus": "193Ir"}, "method": {"name": "r²SCAN", "program": "dft", "known_error": "These runs use the DFT code's usual PAW data, as the ground state did."}, "notes": ["The hyperfine field rests on the calculated magnetic order, leaves out its orbital and dipolar parts, which can be as large, and isn't given as a value. It has hardly been tested at this nucleus, and may be several times off.", "Spin–orbit coupling is left out, which can move the gradients at and beside Ir. In our tests it moved some heavy elements' by next to nothing, and Bi's in Bi₂Se₃ by over half.", "The gradients are those of the magnetic state, whose order, uneven filling of the orbitals or slight distortion can give a site a gradient or an asymmetry that the structure's symmetry forbids.", "The remaining notes are on the crystal's structure and ground state.", "r²SCAN can give a metal moments that are too large, or that the real one lacks, and can choose the wrong order."], "caution": "The crystal's structure or ground state is in some doubt; see the notes after the results.", "values": {"sites": {"Ir": {"isomer_shift_mm_per_s": 1.38, "quadrupole_splitting_mm_per_s": -0.2, "Vzz_1e21_V_per_m2": -1.27, "asymmetry": 0.24, "Vzz_axis": "along c", "contact_hyperfine_field_T": null}}}, "structure": {"cell": {"a": 4.25, "b": 5.414, "c": 9.392}, "sites": [["V", "2a", 0, 0, 0], ["V", "2b", 0.5, 0, 0.3324], ["Ru", "2a", 0, 0, 0.4963], ["Ru", "4d", 0, 0.2439, 0.2485], ["Ru", "4e", 0.5, 0.2449, 0.0832], ["Ir", "2b", 0.5, 0, 0.8349]], "relaxed_in": "r²SCAN", "starting_structure": "a calculated one from the Open Quantum Materials Database"}, "ground_state": {"method": "r²SCAN", "program": "dft", "energy_above_hull_meV_per_atom": 45, "magnetic_order": "ferromagnetic"}, "notes_on_the_results": {"notes": ["The parameters are for atoms at rest. Velocities are for the γ ray of 73 keV. The splitting has the sign of eQVzz, for the ground level's tabulated quadrupole moment Q of +751 mb (Stone, IAEA, INDC(NDS)-0833, 2021).", "At Ir, a coarser mesh of k-points changes the quadrupole splitting by 0.02 mm/s.", "At Ir the calculation gives a contact hyperfine field of −2.4 T, counted as positive along the crystal's net spin moment.", "By Löwdin's projections in the DFT code, Ir's d orbitals hold 7.87 electrons, and dxy + dx²−y² − (dxz + dyz)/2 − dz² is +0.01, with z along the axis of Vzz. These counts move charge from anions to cations, so they compare only between sites with like neighbours, and to about 0.03 electron. A positive imbalance makes Vzz more positive, but uneven p orbitals, which aren't counted, often outweigh it.", "The isomer shift is against Ir metal, from the density at the nucleus by a straight line that is fitted to the measured shifts of 7 sites. So few sites make the known error itself unsure, and five of them are complex ions, which we calculated in salts of our own choice.", "The remaining notes are on the crystal's structure and ground state.", "Another structure of this formula, one from Alexandria in space group Cm, lies 28 meV per atom below the crystal."]}, "run_times": {"this_property": ["r²SCAN single point with electric field gradients (8 atoms, 3,510 k-points, spin-polarised): 3.8 min on 16 vCPUs (Intel Xeon).", "r²SCAN single point with electric field gradients on a coarser k-mesh as a check (8 atoms, 1,728 k-points, spin-polarised): 96 s on 16 vCPUs (Intel Xeon).", "r²SCAN single point (8 atoms, 864 k-points, spin-polarised): 1.8 min on 16 vCPUs (Intel Xeon).", "Together these used 1.9 vCPU-hours."]}}